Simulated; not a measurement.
{"formula": "BaZrO3", "space_group": "Pm-3m", "property": "point defect", "of": {"defect": "Ba on Zr's site"}, "method": {"name": "HSE06 supercell at one k-point, with the atoms held where r²SCAN left them after a search in PBEsol, and corrected for its size", "program": "VASP 6.6.1, with our DFT code for the band gap and the permittivities, and pydefect 0.10.1 for the correction", "known_error": "This sort of defect wasn't checked systematically, but donors' levels deeper than 0.1 eV were 0.3 eV from measured ones on average, and anion vacancies' 0.5 eV."}, "notes": ["This Ba has no valence electron left to give once the defect's charge is −2, so at 0 the further holes are on the host's atoms, some of which may have formed a new bond. Only the nearest neighbours are listed, so longer bonds may be left out.", "The remaining notes are on the crystal's structure and ground state.", "The gap in r²SCAN is typically 20 to 30% too narrow, by our tests."], "caution": "Some of these results are doubtful; see the notes after them.", "structure": {"cell": {"a": 4.205}, "sites": [["Ba", "1a", 0, 0, 0], ["Zr", "1b", 0.5, 0.5, 0.5], ["O", "3c", 0, 0.5, 0.5]], "relaxed_in": "r²SCAN", "starting_structure": "a measured one from the Crystallography Open Database"}, "values": {"host_band_gap_eV": 4.69, "stable_charges": null, "transition_levels": [{"charges": "+3/0", "above_valence_band_eV": null, "below_conduction_band_eV": null}, {"charges": "0/-2", "above_valence_band_eV": 1.46, "below_conduction_band_eV": 3.23}]}, "ground_state": {"method": "r²SCAN", "program": "our DFT code", "energy_above_hull_meV_per_atom": 0, "magnetic_order": "none"}, "notes_on_the_results": {"notes": ["Charges from +4 to −2 were calculated, in a supercell of 60 atoms whose images lie 10.3 Å apart. There, at one mean-value k-point, away from Γ, VASP relaxed 23 defect structures with PBEsol, and then, with r²SCAN, the best at each charge that the defect held. A relaxation stops, often at its first step in the second functional, once it is predicted to gain under 4 meV more in the first or 8 meV in the second, and that gain is counted. One that runs out of steps may have up to 50 meV left. The size correction (after Kumagai and Oba) uses a static permittivity of 54.", "VASP then ran HSE06 on seven of the defect's structures and on the perfect cell, with the atoms held. Those are the states that were stable in r²SCAN or might become so, and the hybrid hasn't tested any other charge. The valence-band top is the perfect cell's highest level, moved by r²SCAN's step from its k-point to the true top, and the gap of 4.7 eV is HSE06's by our DFT code.", "The study in r²SCAN has these doubts. The closed shell at a charge of +2 came out unstable beside a stable open one, from whose structure it wasn't started. So a lower form or spin of it may have been missed, and its energy and levels aren't settled. The hybrid ran only on its structures, so a level beside a charge of +2 isn't settled here either.", "As the Fermi level rises through the gap, the defect's charge seems to go from +3 to 0, then −2. (+3/0) isn't settled, and came out 0.75 eV above the valence-band top and 3.94 eV below the conduction-band bottom. It takes more than one electron at once (negative U), and there the charge +2 lies 0.03 eV higher and +1 lies 0.39 eV higher. (0/−2) lies 1.46 eV above the valence-band top and 3.23 eV below the conduction-band bottom. It takes more than one electron at once (negative U), and there the charge −1 lies 0.39 eV higher.", "Counting from the valence-band top, the study from r²SCAN's energies, in the same gap, has (+3/0) at 0.75 eV; (0/−2) at 1.44 eV. Not all of that study's levels are settled.", "At a charge of −2, it has 6 O at 2.40 to 2.49 Å, where Zr had 6 O at 2.10 Å. At a charge of 0, it has 6 O at 2.42 to 2.81 Å, where Zr had 6 O at 2.10 Å, and lies 0.6 Å off the site, and one O atom has moved 1.6 Å away from the defect's site. At a charge of +3, with one unpaired electron and 87% of the atoms' spin on two O, it has 6 O at 2.39 to 2.73 Å, where Zr had 6 O at 2.10 Å, and lies 0.7 Å off the site, and 2 O atoms have moved 1.6 Å off their sites.", "At a charge of +3, HSE06 leaves a force of 1.9 eV/Å, net of any in the perfect cell, on an atom, so that state might gain up to some tenths of an eV by relaxing.", "HSE06 often makes so wide a gap too narrow, by a few tenths of an eV or, in the widest, by over 2 eV, so levels may lie further from one edge or both than is given, and one just inside the true gap may be missed."]}, "run_times": {"this_property": ["Our DFT code, r²SCAN single point (5 atoms, 128 k-points): 2 s on 4 vCPUs (AMD EPYC).", "Our DFT code, HSE06 single point with band energies (5 atoms, 5×5×5 k-mesh, bands at 1 k-point): 8 s on 16 vCPUs (AMD EPYC).", "Our DFT code, r²SCAN single point with band energies (5 atoms, 256 k-points, bands at 4 k-points): 4 s on 4 vCPUs (AMD EPYC).", "Our DFT code, r²SCAN DFPT Γ-point phonons, permittivity and Born charges with their ground state (5 atoms, 128 k-points, 128-point k-mesh for the density and further k-points of its own for the field's response): 17 s on 4 vCPUs (AMD EPYC).", "pydefect, finite-size charge corrections, 37 runs: 2 to 3 s each on 4 vCPUs, summing to 85 s.", "Its runs, timed or not, include those on the perfect crystal, and the semilocal search for the defect's structures."]}}